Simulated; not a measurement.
{"formula": "Er2H2I3Cl", "space_group": "P3m1", "property": "refractive index and optical absorption", "method": {"name": "r²SCAN+rVV10 by independent particles, moved to HSE06's gap, without excitons, local fields, phonons or spin–orbit coupling", "program": "our DFT code", "known_error": "We have no test with 4f electrons held in the core, and in our tests on 54 other crystals with direct gaps over 1.2 eV, it missed the refractive index measured below the gap by 3% on average."}, "notes": ["Local fields would lower the index and the absorption most for light polarised perpendicular to its layers. In our tests on four layered semiconductors, that index less the one within the layers was 0.2 to 0.6 too high, so a large birefringence may be half the real one, and a small one many times too small or of the wrong sign. If p, d or f levels of I form a band edge, spin–orbit coupling mixes them, which can brighten a weak or forbidden transition, though not one that parity forbids, and can shrink the spread between polarisations. The 4f electrons of Er are held in the core, so every transition from or to them is missing, and the real crystal can absorb light below these onsets.", "The onsets share the error of HSE06's gap. In our tests on six semiconductors with 4f electrons in the core, HSE06's gap was narrower than the measured one, mostly an edge of absorption, by 0.35 eV on average and by up to 0.6.", "Coordinates of k are in the reciprocal axes of the conventional cell.", "The remaining notes are on the crystal's structure and ground state.", "Er is calculated as trivalent, with its 4f electrons held in the core, so their moment and levels are left out. Its PAW file is pslibrary's, regenerated with an added f projector that was set by agreement with VASP.", "The gap in r²SCAN+rVV10 is usually too narrow, but the 4f levels that are left out, above all Pr's and Tb's, can really lie inside a wide gap, and make the real one narrower still.", "With spin–orbit coupling a gap in r²SCAN+rVV10 is usually too narrow, so it needn't be nearer the real one than the gap without.", "The ground state's values with spin–orbit coupling are our DFT code's without it, plus the changes that VASP finds in r²SCAN, since our DFT code can't add it with our PAW files that hold 4f electrons in the core."], "caution": "Some of these results are doubtful; see the notes after them.", "values": {"refractive_index_at_long_wavelengths": 2.25, "electronic_permittivity": 5.06, "refractive_index_at_589_nm": 2.34, "refractive_index_at_589_nm_by_polarisation": {"across c": 2.36, "along c": 2.3}, "birefringence_at_long_wavelengths": 0.048, "birefringence_at_589_nm": 0.062, "abbe_number": 19, "onset_of_direct_absorption_at_1_per_μm_eV": 4.19, "onset_above_band_gap_eV": 0.22, "onset_of_direct_absorption_at_10_per_μm_eV": 4.39, "direct_absorption_at_589_nm_per_μm": 0, "efficiency_of_an_ideal_solar_cell_0.5_μm_thick_by_direct_absorption_percent": 0.0}, "structure": {"cell": {"a": 3.877, "c": 14.764}, "sites": [["Er", "1a", 0, 0, 0], ["Er", "1a", 0, 0, 0.4734], ["H", "1b", "1/3", "2/3", 0.4765], ["H", "1c", "2/3", "1/3", 0.9998], ["I", "1b", "1/3", "2/3", 0.1426], ["I", "1b", "1/3", "2/3", 0.8571], ["I", "1c", "2/3", "1/3", 0.6174], ["Cl", "1c", "2/3", "1/3", 0.3618]], "relaxed_in": "r²SCAN+rVV10", "starting_structure": "a calculated one from the Open Quantum Materials Database"}, "ground_state": {"method": "r²SCAN+rVV10", "program": "our DFT code", "energy_above_hull_meV_per_atom": 14, "magnetic_order_without_4f_moments": "none"}, "notes_on_the_results": {"notes": ["Every transition is moved up by 0.50 eV, which makes the least direct gap 4.19 eV, as in HSE06. The band gap in HSE06 is 3.97 eV, and without phonons nothing is absorbed between the two.", "The transition across r²SCAN+rVV10's least direct gap, at a point near k = (0.03, 0, 0), is weak: its Kane energy 2|p|²/m is 0.10 eV, as a mean over polarisations (0.13 across c and 0.03 along c). The first transition at that point whose mean Kane energy is 1 eV or more lies 0.22 eV higher.", "Some polarisation reaches 1 per μm at 4.19 eV, and at 4.29 eV all of them do, a spread of 0.10 eV. By axis, it is first reached at 4.19 eV across c and 4.29 eV along c.", "Up to 11 eV, the mean ε₂, smoothed by 0.1 eV, has peaks of 9.2 at 6.8 eV and 5.5 at 9.1 eV.", "Spin–orbit coupling, which is left out, narrows the least direct gap by an estimated 0.33 eV, and may move the onsets by as much.", "The remaining notes are on the crystal's structure and ground state.", "The ground state's band edges weren't searched for again with spin–orbit coupling, so its gap with that may be too wide."]}, "run_times": {"this_property": ["Our DFT code, HSE06 single point with band energies (8 atoms, 36 k-points, bands at 4 k-points): 53 s on 16 vCPUs (Intel Xeon).", "Our DFT code, r²SCAN+rVV10 single point with independent-particle optics (8 atoms, 98 k-points, 87 bands, k·p interpolation between the k-points): 60 s on 4 vCPUs (Intel Xeon).", "Our DFT code, r²SCAN+rVV10 single point with independent-particle optics (8 atoms, 98 k-points, 1 k-point for the optics, 29 empty bands): 41 s on 4 vCPUs (Intel Xeon).", "Together these used 21 vCPU-minutes."]}}